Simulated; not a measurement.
{"material": "amorphous SiO₂/largely crystalline HfO₂ with an oxide layer of Tl, at 3.6×10¹⁴ cations/cm²", "family": "thinner and thicker dipole layers between amorphous silica and largely crystalline hafnia", "design": {"dopant": "Tl", "codopant": null, "share": 50, "cations": 4}, "added_cations_1e14_per_cm2": {"Tl": 3.63}, "method": "Learned potentials made this structure. NEP89 quenched the two films, and PET-MAD relaxed them, and then, with every mass set to 25 u, melted the middle of the stack at 5000 K, held it at 3200 K for 4.5 ps, cooled it to 1400 K in 9 ps and then to 100 K, and relaxed it. r²SCAN at 500 eV (PAW, Γ point, dipole correction) then relaxed it for up to 12 steps, towards 0.12 eV/Å. Atoms tagged 0 stayed where the potentials put them, and those tagged 2 moved as one body. The undoped stacks' and crystalline oxides' values were calculated beforehand in the DFT code, with the same PAW files. A threshold shift is the vacuum step of a blank, which is the same stack with a layer of HfO₂, less this stack's. The blank's layer has as many cations as this one. What HSE06 adds to the blank is taken from a blank with eight. No cell was tested for whether bonds still join the silica to the hafnia.", "check_against_measurements": "At this dose the method failed its check. With La, Al and Y, mean shifts from the blank were 0.165 V off, where predicting no shift gives 0.166, though the three came out in the measured order. From the stack with no layer, which wasn't the check's zero, they were 0.05 V off. The measured values were interpolated or scaled from other doses, and the other elements and quantities are unchecked at this one. No measured shift was compared for Tl.", "limits": "There is no silicon channel, gate metal or fixed charge, and the layer was put at the interface by hand. The potentials have no explicit long-range electrostatics. PET-MAD's energies favour large dipoles more than r²SCAN's do, so it probably exaggerates differences between layers. The slab's free faces can set its gap. The melt's height is fixed by an assumed volume for each oxide, which the added thickness mostly repeats.", "note": "This is one small glass. Its step scatters from glass to glass by 0.6 to 1.2 V, depending on the layer, so only the mean of many is a prediction. A state's shares are as the DFT code divides it among the atoms, and another division would give other shares.", "zero_of_the_shifts": "The blank only adds HfO₂ to HfO₂, which should shift nothing, yet its vacuum step lies 0.21 ± 0.05 V from that of the stack with no layer, for an unknown cause. So the zero of these shifts is unsure by about that much, and those from the blank were mostly more negative than the measured ones.", "threshold_shift_of_all_cells_V": {"mean": -0.675, "standard_error": 0.078, "cells": 127, "mean_from_the_stack_with_no_layer": -0.463}, "r2SCAN": {"vacuum_step_hafnia_less_silica_eV": -1.271, "slab_gap_eV": 3.599, "highest_filled_state_shares": {"O": 0.63, "Si": 0.01, "Hf": 0.03, "Tl": 0.32}, "lowest_empty_state_shares": {"O": 0.33, "Si": 0.01, "Hf": 0.05, "Tl": 0.61}, "threshold_shift_V": 0.354, "largest_force_left_eV_per_angstrom": 1.523, "dopants": {"Tl": {"effective_coordination_number": 2.8, "oxygen_bond_angstrom": 2.547, "share_of_its_oxygens_on_Si": 0.6, "share_of_its_oxygens_on_Hf": 0.7}}, "Si_O_Si_bridges": 44, "oxygens_on_one_Si": 8, "O_O_bonds": 0}, "structure_from_the_learned_potentials": {"cell_angstrom": [10.5, 10.5, 28.0], "elements": "O Si O O O O O O Si Si O O O Si O O O Si O O Si O O O Si Si O Si Si Si Si O O O O O O Si Si O Si O Si O O O O O Si Si O O O Si O O O Si O O Si O Si O O Si Si O O O O O Hf O O O Hf O O O O O O O O O Hf O Hf O O O O O O O Hf O O O O O Hf O Hf O O O Hf O Hf Hf Hf O O O Hf O Hf Hf O O O Hf Hf O Hf O Hf O O Hf O O O Hf O Hf Hf Hf O Hf O O Tl O O Tl Tl Tl", "tags": "110000110001111101010001101100011000100010010101110001001001010101101000212111222211222212122122111221111212222212121111211221222122111112122111111111", "positions_angstrom": [[0.376, 3.882, 12.853], [0.828, 1.118, 9.472], [7.84, 9.416, 5.801], [8.157, 5.403, 7.591], [1.144, 0.239, 6.048], [3.814, 4.537, 5.789], [6.882, 9.118, 10.523], [6.612, 1.026, 9.924], [5.002, 1.686, 6.324], [2.759, 5.348, 6.751], [5.724, 2.92, 5.578], [4.018, 1.318, 11.734], [4.433, 10.013, 9.898], [3.356, 10.436, 11.056], [7.24, 4.369, 11.333], [6.292, 6.146, 12.796], [7.448, 3.324, 9.099], [8.454, 5.426, 11.07], [1.737, 1.59, 8.17], [3.233, 9.263, 12.134], [8.158, 5.497, 5.963], [0.932, 2.723, 5.85], [3.029, 6.828, 6.17], [9.44, 4.817, 9.96], [8.102, 8.202, 11.032], [9.995, 9.21, 8.854], [9.574, 8.681, 10.366], [1.119, 2.748, 11.979], [6.322, 9.556, 6.367], [4.019, 7.942, 6.786], [8.679, 4.283, 8.641], [5.155, 5.728, 10.239], [7.805, 6.749, 10.366], [1.177, 5.092, 6.65], [6.14, 9.698, 7.985], [0.122, 8.522, 5.805], [2.991, 2.437, 15.136], [4.744, 5.787, 8.648], [5.435, 4.437, 6.032], [9.903, 0.354, 8.903], [5.824, 5.103, 11.634], [5.652, 0.36, 5.707], [0.051, 3.935, 6.428], [4.809, 3.993, 12.302], [9.838, 3.474, 7.823], [4.891, 3.071, 9.984], [8.956, 8.503, 7.841], [1.904, 0.188, 10.315], [1.688, 1.548, 14.658], [6.143, 2.388, 9.207], [4.578, 7.365, 8.222], [5.369, 8.294, 5.954], [9.338, 4.465, 5.474], [7.811, 6.575, 13.525], [8.583, 6.984, 5.563], [2.973, 9.179, 6.695], [0.356, 2.187, 10.621], [1.333, 9.26, 6.652], [5.412, 1.902, 7.869], [2.495, 3.381, 11.334], [9.041, 8.372, 6.219], [7.124, 7.149, 14.945], [1.845, 1.586, 6.55], [8.024, 8.121, 12.673], [5.596, 4.886, 7.595], [4.026, 2.899, 11.343], [6.008, 10.062, 9.554], [3.397, 1.702, 6.141], [1.9, 0.069, 15.334], [3.217, 5.222, 8.334], [0.969, 8.95, 8.209], [6.674, 5.241, 5.334], [6.421, 7.813, 22.24], [4.149, 0.766, 16.967], [10.377, 6.074, 22.613], [1.736, 3.992, 17.83], [0.009, 4.385, 14.793], [9.526, 2.638, 18.982], [2.319, 9.57, 22.661], [5.124, 9.562, 22.61], [2.638, 4.315, 20.837], [10.418, 4.326, 20.65], [3.792, 9.581, 18.979], [6.71, 1.266, 16.776], [2.32, 6.064, 22.654], [7.894, 0.816, 20.849], [6.42, 0.813, 22.237], [7.566, 9.566, 22.666], [10.476, 4.535, 18.569], [10.425, 0.817, 20.653], [6.319, 6.382, 17.913], [10.37, 2.577, 22.604], [2.644, 0.815, 20.845], [0.909, 9.276, 17.881], [5.175, 7.807, 20.652], [7.896, 7.82, 20.856], [2.672, 9.845, 17.121], [1.08, 6.377, 18.291], [0.451, 2.486, 15.22], [5.167, 4.312, 20.644], [2.314, 2.569, 22.655], [6.273, 9.404, 18.208], [5.575, 0.788, 18.415], [9.103, 7.513, 16.846], [3.021, 2.574, 17.193], [10.426, 7.831, 20.661], [1.471, 5.511, 15.49], [7.89, 4.321, 20.843], [3.758, 6.064, 21.127], [7.561, 2.566, 22.655], [9.008, 6.07, 21.14], [1.17, 4.318, 22.233], [2.636, 5.864, 17.13], [5.173, 0.809, 20.649], [9.187, 9.568, 19.08], [5.123, 6.058, 22.605], [5.042, 7.894, 18.505], [9.05, 5.949, 12.442], [10.101, 7.823, 18.491], [7.844, 6.024, 16.481], [5.119, 2.565, 22.602], [8.616, 5.356, 14.627], [4.119, 4.395, 16.889], [1.176, 7.82, 22.243], [1.171, 0.819, 22.238], [3.966, 5.993, 18.968], [3.76, 9.566, 21.132], [7.566, 6.063, 22.664], [9.004, 2.57, 21.13], [6.704, 2.625, 18.915], [10.376, 9.578, 22.624], [3.754, 2.566, 21.126], [4.168, 2.631, 18.888], [6.843, 4.166, 16.834], [9.329, 1.053, 16.977], [8.046, 2.598, 17.418], [9.441, 4.332, 16.815], [6.416, 4.314, 22.232], [10.418, 0.614, 18.495], [9.012, 9.57, 21.144], [2.644, 7.818, 20.848], [5.472, 4.398, 18.436], [1.767, 1.164, 17.934], [9.123, 6.011, 19.047], [5.563, 2.539, 14.709], [1.494, 1.521, 13.018], [3.506, 7.84, 16.966], [1.631, 7.494, 11.771], [5.067, 8.905, 13.785], [8.078, 9.791, 15.668]]}, "structure_after_r2SCAN": {"cell_angstrom": [10.5, 10.5, 28.0], "elements": "O Si O O O O O O Si Si O O O Si O O O Si O O Si O O O Si Si O Si Si Si Si O O O O O O Si Si O Si O Si O O O O O Si Si O O O Si O O O Si O O Si O Si O O Si Si O O O O O Hf O O O Hf O O O O O O O O O Hf O Hf O O O O O O O Hf O O O O O Hf O Hf O O O Hf O Hf Hf Hf O O O Hf O Hf Hf O O O Hf Hf O Hf O Hf O O Hf O O O Hf O Hf Hf Hf O Hf O O Tl O O Tl Tl Tl", "tags": "110000110001111101010001101100011000100010010101110001001001010101101000212111222211222212122122111221111212222212121111211221222122111112122111111111", "positions_angstrom": [[0.488, 4.387, 12.412], [0.756, 1.198, 9.418], [7.84, 9.416, 5.801], [8.157, 5.403, 7.591], [1.144, 0.239, 6.048], [3.814, 4.537, 5.789], [6.766, 9.105, 10.465], [6.541, 1.033, 9.939], [5.002, 1.686, 6.324], [2.759, 5.348, 6.751], [5.724, 2.92, 5.578], [3.921, 1.476, 11.636], [4.329, 10.054, 9.927], [3.248, 10.564, 11.058], [7.236, 4.496, 11.436], [6.048, 6.392, 12.664], [7.448, 3.324, 9.099], [8.498, 5.505, 11.126], [1.737, 1.59, 8.17], [3.012, 9.576, 12.281], [8.158, 5.497, 5.963], [0.932, 2.723, 5.85], [3.029, 6.828, 6.17], [9.394, 4.865, 9.95], [8.031, 8.275, 10.966], [9.995, 9.21, 8.854], [9.504, 8.766, 10.378], [1.033, 3.11, 11.631], [6.322, 9.556, 6.367], [4.019, 7.942, 6.786], [8.679, 4.283, 8.641], [5.184, 5.769, 10.193], [7.806, 6.794, 10.4], [1.177, 5.092, 6.65], [6.14, 9.698, 7.985], [0.122, 8.522, 5.805], [2.176, 3.212, 14.914], [4.744, 5.787, 8.648], [5.435, 4.437, 6.032], [9.903, 0.354, 8.903], [5.774, 5.191, 11.602], [5.652, 0.36, 5.707], [0.051, 3.935, 6.428], [4.74, 4.077, 12.22], [9.838, 3.474, 7.823], [4.93, 3.178, 9.904], [8.956, 8.503, 7.841], [1.778, 0.31, 10.354], [0.932, 2.281, 14.393], [6.149, 2.402, 9.191], [4.578, 7.365, 8.222], [5.369, 8.294, 5.954], [9.338, 4.465, 5.474], [7.172, 7.157, 13.58], [8.583, 6.984, 5.563], [2.973, 9.179, 6.695], [0.24, 2.416, 10.372], [1.333, 9.26, 6.652], [5.412, 1.902, 7.869], [2.48, 3.514, 10.99], [9.041, 8.372, 6.219], [6.288, 7.766, 14.826], [1.845, 1.586, 6.55], [7.882, 8.305, 12.62], [5.596, 4.886, 7.595], [3.986, 3.032, 11.194], [5.905, 10.086, 9.54], [3.397, 1.702, 6.141], [1.061, 0.804, 15.106], [3.217, 5.222, 8.334], [0.969, 8.95, 8.209], [6.674, 5.241, 5.334], [5.584, 8.701, 21.941], [3.354, 1.618, 16.702], [9.541, 6.962, 22.314], [0.919, 4.862, 17.482], [-0.474, 5.196, 14.03], [8.726, 3.483, 18.71], [1.482, 10.458, 22.361], [4.287, 10.45, 22.31], [1.801, 5.203, 20.537], [9.582, 5.214, 20.351], [2.963, 10.425, 18.708], [5.926, 2.101, 16.532], [1.483, 6.953, 22.355], [7.057, 1.704, 20.55], [5.583, 1.701, 21.937], [6.729, 10.455, 22.367], [9.689, 5.4, 18.278], [9.588, 1.705, 20.354], [5.544, 7.25, 17.723], [9.533, 3.466, 22.305], [1.807, 1.703, 20.546], [0.121, 10.158, 17.667], [4.338, 8.695, 20.352], [7.06, 8.708, 20.556], [1.883, 10.687, 16.923], [0.246, 7.246, 17.916], [-0.368, 3.263, 14.665], [4.33, 5.2, 20.344], [1.477, 3.457, 22.356], [5.452, 10.274, 17.952], [4.799, 1.664, 18.15], [8.256, 8.532, 16.576], [2.235, 3.451, 16.928], [9.59, 8.719, 20.361], [0.832, 6.323, 15.054], [7.054, 5.209, 20.544], [2.921, 6.952, 20.828], [6.724, 3.455, 22.356], [8.172, 6.958, 20.84], [0.333, 5.207, 21.934], [1.832, 6.712, 16.783], [4.336, 1.697, 20.349], [8.366, 10.468, 18.782], [4.286, 6.946, 22.306], [4.247, 8.744, 18.235], [9.191, 6.028, 12.428], [9.302, 8.724, 18.207], [7.186, 6.807, 16.439], [4.282, 3.453, 22.303], [8.128, 6.252, 14.552], [3.314, 5.262, 16.616], [0.339, 8.708, 21.944], [0.334, 1.707, 21.939], [3.141, 6.874, 18.672], [2.923, 10.454, 20.833], [6.729, 6.951, 22.365], [8.167, 3.458, 20.831], [5.911, 3.483, 18.666], [9.539, 10.466, 22.325], [2.918, 3.454, 20.826], [3.364, 3.494, 18.612], [6.035, 5.047, 16.614], [8.568, 1.936, 16.661], [7.248, 3.478, 17.152], [8.59, 5.159, 16.671], [5.579, 5.202, 21.932], [9.615, 1.505, 18.215], [8.176, 10.458, 20.845], [1.808, 8.706, 20.549], [4.657, 5.285, 18.149], [0.968, 2.032, 17.651], [8.273, 6.901, 18.681], [4.572, 2.318, 14.439], [1.115, 1.917, 12.785], [2.706, 8.696, 16.663], [0.789, 9.408, 12.931], [4.382, 9.438, 14.243], [7.507, 10.635, 15.352]]}, "run_times": ["melt and quench of 2 cells with the learned potential PET-MAD, 64 runs (150 atoms): 1,851 to 4,333 s each on 4 vCPUs (AMD EPYC, Intel Xeon).", "r²SCAN relaxation, 127 runs (150 atoms): 107 to 1,980 s each on 16 vCPUs (AMD EPYC, Intel Xeon).", "HSE06 single point, 4 runs (150 atoms): 478 to 861 s each on 16 vCPUs (AMD EPYC, Intel Xeon)."]}